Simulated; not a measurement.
{"formula": "ScPdPtSn", "space_group": "F-43m", "property": "Bader charges", "method": {"name": "r²SCAN, with Bader's analysis of the density", "program": "our DFT code", "known_error": "In our tests on over 100 crystals, our DFT code's and VASP's mean charges of an element differed by 0.01 e in the median, and by about 0.3 e at most, in perchlorates, where our DFT code's match a calculation with all the electrons."}, "notes": ["A Bader charge is not an oxidation state: in a salt it's usually smaller, and in an alloy it also counts how the atoms share the space.", "Our own script averages the atoms' charges, and gives any maximum of the density on a bond between two like atoms of a non-metal or metalloid to those atoms.", "Electrons between the atoms, as in an electride, count as an atom's unless the density has a maximum there.", "The values leave out spin–orbit coupling."], "structure": {"cell": {"a": 6.549}, "sites": [["Sc", "4a", 0, 0, 0], ["Pd", "4c", 0.25, 0.25, 0.25], ["Pt", "4d", 0.75, 0.75, 0.75], ["Sn", "4b", 0.5, 0.5, 0.5]], "relaxed_in": "r²SCAN", "starting_structure": "a calculated one from the Alexandria database"}, "values": {"mean_charges_e": {"Sc": 1.66, "Pd": -0.72, "Pt": -1.39, "Sn": 0.46}, "mean_basin_volumes_Å3": {"Sc": 10.2, "Pd": 19.0, "Pt": 23.1, "Sn": 17.9}}, "ground_state": {"method": "r²SCAN", "program": "our DFT code", "energy_above_hull_meV_per_atom": 21, "magnetic_order": "none"}, "run_times": {"this_property": ["Our DFT code, r²SCAN single point with Bader charges (4 atoms, 14×14×14 k-mesh): 10 s on 4 vCPUs (AMD EPYC)."]}}